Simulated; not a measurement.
{"step": "Al(CH3)2Cl* → Al(CH3)Cl* + CH3*", "face": "RuAl(110)", "about": "Part of a network of reactions for the thermal atomic layer deposition of RuAl on itself. The slab was cut from the crystal at rev-vdW-DF2's lattice (a = 2.993 Å), and is 6.3 Å thick, with its lowest 50% of atoms held and Al and Ru outermost. In rev-vdW-DF2 its surface energy is 42% above that of the lowest face that was tried, (100), at chemical potentials midway between those of the film's equilibria with its two neighbouring solids. In rev-vdW-DF2's tests of this slab with Cl, CO and an adatom, a finer k-mesh than the energies' moved an energy of adsorption by up to 0.007 eV (0.4%), a wider cell (where the site was the same) by 0.01 eV (0.6%), and more held layers by 0.05 eV (2.7%), where the percentages are of those energies' mean size. The clean slab has no moment in rev-vdW-DF2, but r²SCAN+rVV10 has a magnetic state that is 1 meV an atom lower, which isn't used.", "method": "Plane-wave PAW DFT in our DFT code. rev-vdW-DF2 made the structures and vibrations, from starts that learned potentials proposed, and r²SCAN+rVV10, optB88-vdW and RPBE are single points on those structures. optB88-vdW is close kin to rev-vdW-DF2, so their agreement shows little, and RPBE has no dispersion, so it binds large fragments too weakly. A star marks what is adsorbed. Each fragment is alone in its cell on a clean face, where a film that grows is crowded and rough. Energies are electronic, with no zero-point energy unless they say so. The slab is Al32Ru32, with its lowest 32 atoms held, in a cell of 1.01 nm² by 25 Å, with a dipole correction. Its k-mesh is 2×2 shifted for structures and 3×3 for energies, which are extrapolated from a Gaussian smearing of 0.2 eV. Each energy had a search for lower electronic states. rev-vdW-DF2's also tested for a magnet, and the other methods have spin only where it found one. Wavenumbers are with the slab held still, so by the reduced mass the stretch of a bond to one of its atoms is too low, by up to about half where that atom is much the lighter. Reactants and products are each at their lowest found, and apart, from runs that aren't among those timed here. For a metal complex that any cycle doses, a whole silane, H2, O2, O3 and N2O, that is only among the forms in which it lands from the gas. Free molecules and solids were relaxed in rev-vdW-DF2 too, in cells and meshes of their own, and each method has one cutoff for them and the slab. Atoms count as bonded within 1.22 times the sum of their covalent radii plus 0.1 Å, and hollows of different stacking aren't told apart.", "search": "The learned potential PET-MAD began 18 scans and 40 guesses with the bonds half made, and refined the lowest, which it also tried at 24 other places. Another learned potential climbed from 32 copies of the lowest tops. DFT tried 1 of the lowest paths, and a lower one may exist. Moves between sites and conformers are taken to be faster than the step. One calculator jumped between all these structures, which is the likely cause of any warning on its trajectory's energy.", "known_errors": ["Against 15 barriers of small molecules on Ru, Rh, Ir and NiAl, derived from measurements (three are those of functionals that match molecular beams, one of them RPBE), the mean absolute error was 0.41 eV (46% of the mean size) in rev-vdW-DF2, 0.50 (55%) in r²SCAN+rVV10, 0.35 (39%) in optB88-vdW and 0.16 (18%) in RPBE. On average rev-vdW-DF2 put the 7 from the gas 0.56 eV (77%) too low, the 5 splittings on the surface 0.29 eV (31%) too low and the 3 recombinations 0.28 eV (22%) too high. In rev-vdW-DF2, 29 differences between them of over 0.2 eV (0.87 on average) were 58% off, and 86% had the right sign. So rev-vdW-DF2 missed our pass mark (0.2 eV and 25%, with differences under 50% off and 85% right in sign). RPBE met it. Trends between faces are barely tested. No measured case had a halogen, a precursor or a large ligand, or was on Mo or a silicide.", "In all 26 whole reactions that were checked against tabulated enthalpies (of metal halides, carbonyls and RuO₄), all four methods put the way from the gaseous precursor to the film too far uphill, by a mean 1.6 to 1.9 eV a molecule (47% to 57% of the mean size). Their spread doesn't show this error, and how it's shared among the steps is unknown.", "A random 162 steps were searched again on PET-MAD alone, about three times as hard and from another seed. In rev-vdW-DF2 its top was over 0.1 eV lower (about 14% of a typical barrier) in 24, and that much higher in 11. Only 10 of the lower ones were converged saddles that lead to the products, and those were at most 0.5 eV lower.", "As a test of the program alone, VASP made r²SCAN+rVV10 single points on the same structures for 1099 steps of smaller fragments without spin. Its barriers differed from our DFT code's by a mean 0.004 eV (0.6% of their mean size), and by at most 0.03."], "outcome": "The top is a saddle that was converged on DFT's forces, with a negative curvature along its mode. DFT relaxations from its two sides gave the structures before and after it. Those could stop at 0.05 eV/Å, so either may be a shelf and no true minimum.", "top_above_the_reactants_eV": {"rev-vdW-DF2": 0.09, "r²SCAN+rVV10": 0.11, "optB88-vdW": 0.11, "RPBE": 0.12, "range": "0.03 eV, 28% of their mean size (0.02 eV without RPBE)"}, "top_above_the_free_molecule_eV": {"rev-vdW-DF2": -1.85, "r²SCAN+rVV10": -2.13, "optB88-vdW": -1.78, "RPBE": -0.72, "range": "1.41 eV, 87% of their mean size (0.35 eV without RPBE)", "signs": "agree"}, "reaction_energy_eV": {"rev-vdW-DF2": -0.22, "r²SCAN+rVV10": -0.26, "optB88-vdW": -0.12, "RPBE": -0.16, "range": "0.14 eV, 74% of their mean size (0.14 eV without RPBE)", "signs": "agree"}, "rates": {"about": "By transition-state theory, at kT/h over the highest in free energy of the top and the two sides, with no tunnelling, diffusion or count of equivalent paths. Where two fragments meet, a constant is per site, and is to be multiplied by both coverages. The adsorbate's atoms vibrate harmonically on a rigid slab, with imaginary modes and those under 50 cm⁻¹ raised to that, which understates the entropy of what is loosely bound.", "°C": [200, 300, 400], "forward": {"rev-vdW-DF2_zero_point_change_to_the_top_eV": -0.03, "rev-vdW-DF2_prefactor_over_the_top_at_300_°C_per_s": "3.2e+12", "log10_rate_constant_per_s": {"rev-vdW-DF2": [11.9, 12.0, 12.1], "r²SCAN+rVV10": [11.7, 11.8, 11.9], "optB88-vdW": [11.6, 11.8, 11.9], "RPBE": [11.5, 11.7, 11.8], "range": [0.4, 0.3, 0.3], "range_without_RPBE": [0.3, 0.2, 0.2]}}, "backward": {"rev-vdW-DF2_zero_point_change_to_the_top_eV": 0.03, "rev-vdW-DF2_prefactor_over_the_top_at_300_°C_per_s": "3.6e+12", "log10_rate_constant_per_s": {"rev-vdW-DF2": [9.0, 9.6, 10.1], "r²SCAN+rVV10": [8.3, 9.1, 9.6], "optB88-vdW": [9.8, 10.3, 10.6], "RPBE": [9.3, 9.8, 10.3], "range": [1.5, 1.2, 1.0], "range_without_RPBE": [1.5, 1.2, 1.0]}}, "from_the_gas": {"about": "Of an ideal gas that is trapped at every collision, and then either leaves or takes this step, on 15 sites a nm².", "collisions_per_site_and_s_at_10_Pa": [8400.0, 7600.0, 7000.0], "log10_chance_per_collision": {"rev-vdW-DF2": [0.0, 0.0, 0.0], "r²SCAN+rVV10": [0.0, 0.0, 0.0], "optB88-vdW": [0.0, 0.0, 0.0], "RPBE": [0.0, -0.1, -0.3], "range": [0.0, 0.1, 0.3], "range_without_RPBE": [0.0, 0.0, 0.0]}}}, "in_rev-vdW-DF2": {"apart": {"Al(CH3)2Cl*": "Al to 1 Al and 2 Ru; C to 1 Ru; Cl to 1 Ru", "Al(CH3)Cl*": "Al to 2 Al and 2 Ru; Cl to 1 Ru", "CH3*": "C to 1 Al and 2 Ru"}, "along_the_path": {"before": {"eV_against_the_top_on_the_structures_mesh": -0.09, "parting_Al1–C2_Å": 2.14, "bonded": "Al to 1 Al and 2 Ru; C to 1 Ru; Cl to 1 Ru"}, "top": {"eV_against_the_top_on_the_structures_mesh": 0.0, "parting_Al1–C2_Å": 2.32, "bonded": "Al to 1 Al and 2 Ru; C to 1 Ru; Cl to 1 Ru"}, "after": {"eV_against_the_top_on_the_structures_mesh": -0.23, "parting_Al1–C2_Å": 2.94, "bonded": "Al to 1 Al and 2 Ru; C to 2 Ru; H to 1 Ru; Cl to 1 Ru"}}, "at_the_top": {"bonds_to_the_slab_Å": {"Al1–Ru(s)": [2.46, 2.73], "Al1–Al(s)": [2.73], "C2–Ru(s)": [2.28], "Cl10–Ru(s)": [2.6]}, "own_bonds_Å": {"Al1–C2": 2.32, "Al1–C6": 1.96, "Al1–Cl10": 2.26}, "bader_charge_e": 0.15, "bader_charges_e": {"Al1": 2.04, "C2": -0.47, "C6": -0.71, "Cl10": -0.73}, "work_function_eV": {"clean": 4.91, "with_it": 4.78}, "d_band_centre_of_the_bonded_atoms_when_clean_eV": -0.83, "largest_move_of_a_slab_atom_Å": 0.21, "wavenumbers_cm-1": "112i 35 66 75 95 125 157 163 173 212 259 354 376 585 620 651 668 710 1175 1211 1369 1388 1395 1402 2689 2897 2923 2966 2998 3007", "structure_Å": "Al1 0.00 0.00 2.13; C2 1.90 1.32 2.27; H3 2.54 0.57 2.78; H4 2.58 2.19 2.11; H5 1.20 1.73 3.02; C6 -1.15 0.76 3.53; H7 -2.12 0.24 3.54; H8 -0.71 0.65 4.53; H9 -1.34 1.83 3.35; Cl10 0.08 -2.21 2.59; Al(s) -1.40 0.72 -0.10; Ru(s) 1.24 0.79 0.16; Ru(s) -0.58 -1.75 0.11"}}, "doubts": ["Some of these results are doubtful; see the notes after them."], "notes_on_the_results": {"doubts": ["On PET-MAD the molecule broke as it landed in 17 of 112 tries, so it probably also has a faster way to split than this one."]}, "run_times": ["a search for a fragment's poses with the learned potential PET-MAD (74 atoms): 646 s on 16 vCPUs (AMD EPYC).", "a search for a step's saddles with the learned potential PET-MAD (74 atoms): 770 s on 16 vCPUs (AMD EPYC).", "rev-vdW-DF2 search for a saddle and its ends in our DFT code, with the learned potential PET-MAD choosing the steps (74 atoms): 394 s on 16 vCPUs (Intel Xeon).", "rev-vdW-DF2 relaxation of a slab in our DFT code (64 atoms): 22 s on 16 vCPUs (AMD EPYC).", "rev-vdW-DF2 single point on a slab in our DFT code, with a search for lower electronic states, 3 runs (64 to 74 atoms): 15 to 615 s each on 16 vCPUs (AMD EPYC, Intel Xeon).", "r²SCAN+rVV10 single point on a slab in our DFT code, with a search for lower electronic states, 2 runs (64 to 74 atoms): 202 to 259 s each on 16 vCPUs (Intel Xeon).", "optB88-vdW single point on a slab in our DFT code, with a search for lower electronic states, 2 runs (64 to 74 atoms): 29 to 45 s each on 16 vCPUs (AMD EPYC).", "RPBE single point on a slab in our DFT code, with a search for lower electronic states, 2 runs (64 to 74 atoms): 24 to 44 s each on 16 vCPUs (AMD EPYC, Intel Xeon).", "searches for saddles and their ends with a learned potential, and not DFT (74 atoms): 25 s on one shared H100.", "rev-vdW-DF2 force constants of an adsorbate by finite differences in our DFT code, 2 runs (74 atoms): 298 to 399 s each on 16 vCPUs (AMD EPYC, Intel Xeon)."]}